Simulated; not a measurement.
{"formula": "C17H15NS", "space_group": "P2_1", "property": "relaxed structure and formation energy", "method": {"name": "r²SCAN+rVV10", "program": "dft", "known_error": "On molecular and organic crystals with hydrogen in our tests, none with a Hubbard U, it put 14 formation energies 0.1 eV per atom below their measured enthalpies, and made volumes 5% too small, on average. Its competing phases and elements may have used any of our builds. Put on one zero, their energies agreed within 0.13 meV per atom in nine of ten, but about one magnetic run in fifty ended in another state."}, "notes": ["The hull is built from a list of measured and predicted phases of these elements, in the same method. Most of those were relaxed by a learned potential and then loosely by DFT, which in a few left the potential's cell as it was.", "The formation energy leaves out zero-point energy, which matters with so much hydrogen.", "The cohesive energy is relative to free atoms, and not to free molecules.", "An organic compound can lie far above the hull and still keep, since its bonds change only over high barriers.", "The groups are judged by their atoms' distances, and leave out bonds to metals.", "A label such as C1 counts that element's sites, in the structure's order.", "The formation energy is relative to graphite, H₂ molecules, N₂ molecules and orthorhombic S₈.", "Our list of phases has no other structure of this formula, so none was compared.", "In a crystal of molecules, the gap in r²SCAN+rVV10 was typically 35 to 45% narrower than by G₀W₀ in our tests."], "structure": {"cell": {"a": 7.82, "b": 8.285, "c": 10.259, "beta": 100.28}, "sites": [["C", "2a", 0.0312, 0.0083, 0.1267], ["C", "2a", 0.0165, 0.9172, 0.454], ["C", "2a", 0.0166, 0.52, 0.1158], ["C", "2a", 0.0719, 0.5546, -0.0011], ["C", "2a", 0.094, 0.9945, 0.3568], ["C", "2a", 0.1177, 0.8799, 0.576], ["C", "2a", 0.1713, 0.3719, 0.5762], ["C", "2a", 0.2365, 0.6384, 0.0217], ["C", "2a", 0.2711, 0.0384, 0.3847], ["C", "2a", 0.2924, 0.922, 0.6041], ["C", "2a", 0.2995, 0.6606, 0.1585], ["C", "2a", 0.3343, 0.7006, 0.9311], ["C", "2a", 0.3551, 0.1368, 0.2908], ["C", "2a", 0.3674, 1, 0.5087], ["C", "2a", 0.456, 0.7387, 0.2055], ["C", "2a", 0.4884, 0.7808, 0.9778], ["C", "2a", 0.4498, 0.2984, 0.8862], ["H", "2a", 0.1029, 0.9592, 0.8743], ["H", "2a", 0.0586, 0.8159, 0.649], ["H", "2a", 0.1523, 0.9448, 0.1201], ["H", "2a", 0.191, 0.2676, 0.6428], ["H", "2a", 0.2189, 0.3392, 0.4862], ["H", "2a", 0.2496, 0.4709, 0.626], ["H", "2a", 0.2643, 0.2247, 0.2375], ["H", "2a", 0.2871, 0.6843, 0.8261], ["H", "2a", 0.3688, 0.8983, 0.7011], ["H", "2a", 0.4029, 0.0636, 0.2164], ["H", "2a", 0.3283, 0.3611, 0.8525], ["H", "2a", 0.4659, 0.2018, 0.3461], ["H", "2a", 0.5031, 0.0359, 0.5308], ["H", "2a", 0.5012, 0.7547, 0.3108], ["H", "2a", 0.4365, 0.3314, 0.0915], ["N", "2a", 0.0156, 0.5358, 0.7617], ["S", "2a", 0.1557, 0.584, 0.2541]], "relaxed_in": "r²SCAN+rVV10", "before_relaxation": {"source": "a measured one from the Crystallography Open Database", "space_group": "P2_1", "cell": {"a": 8.045, "b": 8.803, "c": 10.281, "beta": 98.99}, "sites": [["C", "2a", 0.0162, 0, 0.1197], ["C", "2a", 0.0246, 0.9091, 0.437], ["C", "2a", 0.0393, 0.5022, 0.1221], ["C", "2a", 0.0824, 0.5459, 0.0052], ["C", "2a", 0.0962, 0.9959, 0.3467], ["C", "2a", 0.1233, 0.8661, 0.5539], ["C", "2a", 0.1561, 0.3613, 0.5911], ["C", "2a", 0.232, 0.6388, 0.024], ["C", "2a", 0.265, 0.0413, 0.373], ["C", "2a", 0.2877, 0.9098, 0.5815], ["C", "2a", 0.2957, 0.6586, 0.1584], ["C", "2a", 0.3162, 0.7101, 0.9317], ["C", "2a", 0.342, 0.1424, 0.2799], ["C", "2a", 0.3571, 0.9964, 0.4925], ["C", "2a", 0.4385, 0.7435, 0.2005], ["C", "2a", 0.4557, 0.7959, 0.9746], ["C", "2a", 0.4813, 0.3103, 0.893], ["H", "2a", 0.0539, 0.9416, 0.872], ["H", "2a", 0.0771, 0.8069, 0.6141], ["H", "2a", 0.1054, 0.9334, 0.1173], ["H", "2a", 0.1718, 0.2924, 0.6643], ["H", "2a", 0.1865, 0.3119, 0.515], ["H", "2a", 0.2259, 0.4492, 0.612], ["H", "2a", 0.2681, 0.2264, 0.2538], ["H", "2a", 0.2778, 0.6992, 0.8421], ["H", "2a", 0.3528, 0.881, 0.6605], ["H", "2a", 0.3583, 0.0852, 0.2033], ["H", "2a", 0.3835, 0.366, 0.8671], ["H", "2a", 0.4485, 0.1798, 0.3231], ["H", "2a", 0.4692, 0.0258, 0.5129], ["H", "2a", 0.479, 0.7549, 0.2897], ["H", "2a", 0.4904, 0.3458, 0.0869], ["N", "2a", 0.0117, 0.5448, 0.7694], ["S", "2a", 0.1711, 0.5678, 0.258]]}}, "values": {"formation_energy_eV_per_atom": 0.0, "energy_above_hull_meV_per_atom": 167, "cohesive_energy_eV_per_atom": 5.12, "band_gap_eV": 2.68, "gap_is_direct": true, "least_direct_gap_eV": 2.68, "density_g_per_cm3": 1.35, "volume_Å3_per_atom": 9.62, "magnetic_order": "none", "covalent_groups_of_non_metals_per_formula_unit": {"C17H15NS": 1}, "dimensions_of_bonding": 0, "is_polar": true, "nearest_neighbours_Å": {"C–H": 1.08, "C–N": 1.28, "C–C": 1.38, "C–S": 1.71}, "neighbours": {"C1": "1 H at 1.10 Å, 1 N at 1.28 Å and 1 C at 1.44 Å (N–C–C 123°)", "C2, C4, C8 and C9": "3 C at 1.38 to 1.50 Å", "C3": "1 H at 1.08 Å, 1 C at 1.38 Å and 1 S at 1.71 Å (C–C–S 114°)", "C5": "1 N at 1.40 Å and 2 C at 1.41 Å", "C6, C10, C12, C14, C15, C16 and C17": "1 H at 1.08 to 1.09 Å and 2 C at 1.38 to 1.40 Å (C–C–C 118 to 121°)", "C7 and C13": "3 H at 1.09 Å and 1 C at 1.49 to 1.50 Å", "C11": "2 C at 1.39 and 1.41 Å (122° apart) and 1 S at 1.74 Å", "H1, H2, H3, H4, H5, H6, H7, H8, H9, H10, H11, H12, H13, H14 and H15": "1 C at 1.08 to 1.10 Å", "N": "2 C at 1.28 and 1.40 Å (120° apart)", "S": "2 C at 1.71 and 1.74 Å (91° apart)"}, "lowest_mixture_of_other_formulas": [{"formula": "C", "share_of_atoms": 0.419}, {"formula": "CH4", "space_group": "I-43m", "share_of_atoms": 0.404, "formation_energy_eV_per_atom": -0.258, "structure_is_from": "the Materials Project"}, {"formula": "(NH4)2S", "space_group": "Fm-3m", "share_of_atoms": 0.121, "formation_energy_eV_per_atom": -0.377, "structure_is_from": "OQMD"}, {"formula": "(NH4)2S5", "space_group": "P2_1/c", "share_of_atoms": 0.055, "formation_energy_eV_per_atom": -0.3, "structure_is_from": "the Materials Project"}], "energy_above_that_mixture_meV_per_atom": 167}, "measured": ["Measured at 296 K: a = 8.045 Å, b = 8.803 Å, c = 10.281 Å and β = 98.99° (Acta Crystallographica E, 2012; COD 2233743). The relaxed volume is 9.1% smaller. In the measured cell, the relaxed fractional coordinates put the farthest atom 0.48 Å from its measured place."], "notes_on_the_results": {"notes": ["DFT reaches this structure both by itself and after a learned potential has taken the relaxation's first steps. No distortion of lower symmetry was looked for, except any that an order of spins or orbitals brings, so the crystal may be unstable against one.", "Its volume ends 9% smaller than in the measured structure from which it began. The calculation leaves out thermal and zero-point expansion.", "The strongest bonds, judged by their lengths, form separate C₁₇H₁₅NS groups, and the shortest contact between those is H–H at 2.19 Å. Between atoms other than H it is C–C at 3.42 Å.", "No moments survive from a start with parallel spins.", "The band gap is direct, at the zone-boundary point k = (0, 0, 0.5). Here k is in the reciprocal axes of the conventional cell."]}, "run_times": {"relaxation_and_ground_state": ["The learned potential PET-MAD, first guess at the structure, which DFT may not use (68 atoms): 71 s on 4 vCPUs (AMD EPYC).", "r²SCAN+rVV10 single point, 2 runs (68 atoms, 18 k-points, spin-polarised): 24 to 32 s each on 16 vCPUs (Intel Xeon).", "r²SCAN+rVV10 relaxation, 4 runs (68 atoms): from 22 s (18 k-points, 2 steps) to 46 s (18 k-points, 14 steps) on 16 vCPUs (Intel Xeon), summing to 2.5 min.", "r²SCAN+rVV10 single point with band energies, 3 runs (68 atoms, 18 k-points): from 24 s (bands at 18 k-points) to 65 s (bands at 68 k-points) on 16 vCPUs (Intel Xeon), summing to 1.9 min.", "Together these used 92 vCPU-minutes."]}}